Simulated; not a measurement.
{"formula": "Y3Ga5ZrO14", "space_group": "P321", "property": "Pockels effect", "method": {"name": "r²SCAN perturbation theory for χ⁽²⁾, the Raman tensors, the Born charges and the vibrations at Γ, in a clamped cell at 0 K and at low optical frequency", "program": "The DFT code, with our own scripts for combining those by Veithen, Gonze and Ghosez's formula", "known_error": "In our tests of χ⁽²⁾, from which the electrons' part follows, on 17 crystals with gaps over 1.5 eV in r²SCAN, a main entry was typically 15% from the one measured with infrared light and at worst 3 times it, in NaNO₂, and small entries were far rougher."}, "notes": ["The electrons' response keeps r²SCAN's own gap, which is about 4.5 eV on its k-mesh, though a mesh can miss the band edges. The electrons' part of r doesn't rest on the vibrations, and is given for its own best directions.", "The remaining notes are on the crystal's structure and ground state.", "The gap in r²SCAN is typically 20 to 30% too narrow, by our tests."], "structure": {"cell": {"a": 8.015, "c": 5.097}, "sites": [["Y", "3e", 0.4256, 0, 0], ["Ga", "2d", "1/3", "2/3", 0.4641], ["Ga", "3f", 0.7533, 0, 0.5], ["Zr", "1a", 0, 0, 0], ["O", "2d", "1/3", "2/3", 0.8182], ["O", "6g", 0.072, 0.2333, 0.7507], ["O", "6g", 0.1338, 0.6718, 0.2873]], "relaxed_in": "r²SCAN", "starting_structure": "a guess, made by putting other elements into another crystal's structure, and relaxing or resizing it with learned potentials"}, "values": {"largest_r_pm_per_V": null, "largest_n3r_pm_per_V": null, "largest_n3r_over_the_permittivity_along_the_field_pm_per_V": null, "largest_electrons_part_pm_per_V": 0.56, "refractive_indices_for_light_polarised": {"across c": 1.93, "along c": 1.99}}, "ground_state": {"method": "r²SCAN", "program": "dft", "energy_above_hull_meV_per_atom": 80, "magnetic_order": "none"}, "notes_on_the_results": {"notes": ["No r is given. A vibration at Γ is imaginary, at 46i cm⁻¹, so in r²SCAN the crystal would distort, unless zero-point motion or heat holds it. The ions' response is given only at a minimum. That vibration's kinetic energy is 65% O and 32% Y. Moving the atoms along the vibration at 46i cm⁻¹ would lower the space group to P3."]}, "run_times": {"this_property": ["r²SCAN DFPT Raman tensors and χ⁽²⁾ with their ground state (23 atoms, 12 k-points, 45-point k-mesh for the density and further k-points of its own for the field's response): 58 s on 16 vCPUs (AMD EPYC).", "r²SCAN DFPT Γ-point phonons, permittivity and Born charges with their ground state (23 atoms, 36 k-points, further k-points of its own for the field's response): 93 s on 16 vCPUs (Intel Xeon).", "Together these used 40 vCPU-minutes."]}}